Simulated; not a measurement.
{"formula": "K3ClF6", "space_group": "P2_1/c", "property": "electric field gradients and quadrupole couplings", "method": {"name": "r²SCAN", "program": "dft", "known_error": "In our tests on 74 crystals, 83 quadrupole couplings of various elements lay typically 10% from the measured ones, and within 25% four times in five, though small ones can be far off."}, "notes": ["The gradients are for atoms at rest. Vzz is the tensor's principal value of largest size. A coupling is the size of eQVzz/h, for the isotope's tabulated quadrupole moment Q (Stone, IAEA, INDC(NDS)-0833, 2021). A site's number counts its element's sites in the structure's order.", "The remaining notes are on the crystal's structure and ground state.", "The gap of a halide in r²SCAN is typically 25 to 35% too narrow, by our tests."], "caution": "Some of these results are doubtful; see the notes after them.", "values": {"sites": {"K1": {"Vzz_1e21_V_per_m2": -5.72, "asymmetry": 0.27, "isotope": "39K", "quadrupole_coupling_size_MHz": 8.34, "highest_NQR_line_MHz": 4.22}, "K2": {"Vzz_1e21_V_per_m2": 3.56, "asymmetry": 0.25, "isotope": "39K", "quadrupole_coupling_size_MHz": 5.19, "highest_NQR_line_MHz": 2.62}, "Cl": {"Vzz_1e21_V_per_m2": -74.7, "asymmetry": 0.01, "Vzz_axis": "at 90° to its shortest bond (to F)", "isotope": "35Cl", "quadrupole_coupling_size_MHz": 148, "highest_NQR_line_MHz": 73.8}, "F1": {"Vzz_1e21_V_per_m2": 23.5, "asymmetry": 0.15}, "F2": {"Vzz_1e21_V_per_m2": 0.25, "asymmetry": 0.83}, "F3": {"Vzz_1e21_V_per_m2": 23.2, "asymmetry": 0.11}}}, "structure": {"cell": {"a": 4.155, "b": 6.807, "c": 13.551, "beta": 104.02}, "sites": [["K", "2a", 0, 0, 0], ["K", "4e", 0.2062, 0.1556, 0.7318], ["Cl", "2d", 0.5, 0, 0.5], ["F", "4e", 0.1469, 0.1223, 0.418], ["F", "4e", 0.2336, 0.5149, 0.6886], ["F", "4e", 0.3936, 0.7289, 0.9297]], "relaxed_in": "r²SCAN", "starting_structure": "a calculated one from the Alexandria database"}, "ground_state": {"method": "r²SCAN", "program": "dft", "energy_above_hull_meV_per_atom": 39, "magnetic_order": "none"}, "notes_on_the_results": {"notes": ["Among the atoms of Cl, Vzz lies along 2 different directions.", "By Löwdin's projections, Cl's p orbital along the axis of Vzz holds 1.99 electrons, and the two across it 0.91 each on average. These counts move charge from anions to cations, so they compare only between sites with like neighbours, and to about 0.03 electron. In our tests such counts followed large changes of a gradient, but not always those of about 10%.", "Where the asymmetry is near 1, Vzz's sign and axis say little."]}, "run_times": {"this_property": ["r²SCAN single point with electric field gradients (20 atoms, 112 k-points): 4 s on 16 vCPUs (AMD EPYC).", "r²SCAN single point (20 atoms, 112 k-points): 7 s on 16 vCPUs (AMD EPYC).", "Together these used 2.9 vCPU-minutes."]}}